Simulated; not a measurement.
{"formula": "K2Se2O7", "space_group": "C2/c", "property": "electric field gradients and quadrupole couplings", "method": {"name": "r²SCAN", "program": "dft", "known_error": "In our tests on 74 crystals, 83 quadrupole couplings of various elements lay typically 10% from the measured ones, and within 25% four times in five, though small ones can be far off."}, "notes": ["The gradients are for atoms at rest. Vzz is the tensor's principal value of largest size. A coupling is the size of eQVzz/h, for the isotope's tabulated quadrupole moment Q (Stone, IAEA, INDC(NDS)-0833, 2021). A site's number counts its element's sites in the structure's order.", "The remaining notes are on the crystal's structure and ground state.", "The gap in r²SCAN is typically 20 to 30% too narrow, by our tests."], "caution": "Some of these results are doubtful; see the notes after them.", "values": {"sites": {"K": {"Vzz_1e21_V_per_m2": -0.92, "asymmetry": 0.92, "Vzz_axis": "at 33° to its shortest bond (to O)", "isotope": "39K", "quadrupole_coupling_size_MHz": 1.34, "highest_NQR_line_MHz": 0.761}, "Se": {"Vzz_1e21_V_per_m2": 15.4, "asymmetry": 0.1}, "O1": {"Vzz_1e21_V_per_m2": 16.4, "asymmetry": 0.89, "isotope": "17O", "quadrupole_coupling_size_MHz": 10.1, "highest_NQR_line_MHz": 2.73}, "O2": {"Vzz_1e21_V_per_m2": 17.8, "asymmetry": 0.15, "isotope": "17O", "quadrupole_coupling_size_MHz": 11.0, "highest_NQR_line_MHz": 3.3}, "O3": {"Vzz_1e21_V_per_m2": 17.7, "asymmetry": 0.13, "isotope": "17O", "quadrupole_coupling_size_MHz": 11.0, "highest_NQR_line_MHz": 3.28}, "O4": {"Vzz_1e21_V_per_m2": 18.0, "asymmetry": 0.18, "isotope": "17O", "quadrupole_coupling_size_MHz": 11.2, "highest_NQR_line_MHz": 3.33}}}, "structure": {"cell": {"a": 12.833, "b": 7.536, "c": 7.499, "beta": 93.84}, "sites": [["K", "8f", 0.1454, 0.1469, 0.3668], ["Se", "8f", 0.1064, 0.321, 0.8717], ["O", "4e", 0, 0.5655, 0.25], ["O", "8f", 0.0557, 0.1988, 0.0216], ["O", "8f", 0.1632, 0.2001, 0.7279], ["O", "8f", 0.174, 0.4889, 0.9462]], "relaxed_in": "r²SCAN", "starting_structure": "a calculated one from the Materials Project"}, "ground_state": {"method": "r²SCAN", "program": "dft", "energy_above_hull_meV_per_atom": 0, "magnetic_order": "none"}, "notes_on_the_results": {"notes": ["Where the asymmetry is near 1, Vzz's sign and axis say little.", "The remaining notes are on the crystal's structure and ground state.", "Learned potentials relaxed some other structures of this formula and put them higher, and DFT didn't calculate them, so one may still be lower."]}, "run_times": {"this_property": ["r²SCAN single point with electric field gradients (22 atoms, 5×5×5 k-mesh): 13 s on 16 vCPUs (AMD EPYC)."]}}